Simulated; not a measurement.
{"formula": "NdMn2O5", "space_group": "Pbam", "property": "band gap and magnetic moments under pressure", "method": {"name": "r²SCAN+U (U = 1.7 eV on Mn), from cells of slightly less and more volume with the shape and atoms relaxed, at 0 K", "program": "our DFT code", "known_error": "In our tests of r²SCAN on nine mostly stiff crystals without moments, the gap's dE/d ln V was on average 1.0 eV from the measured one and its dE/dP 7 meV per GPa, though a soft crystal's error per GPa can be many times that, and those tests say nothing of a magnet's slopes; none of those tests used our PAW files with 4f in the core."}, "notes": ["With 4f held in the core, the band edges are those of the other electrons, and the real crystal may have a 4f level between them.", "The remaining notes are on the crystal's structure and ground state.", "Nd is calculated as trivalent, with its 4f electrons held in the core, so their moment and levels are left out. Its PAW file is pslibrary's, regenerated with an added f projector that was set by agreement with VASP.", "In our tests on oxides, the gap in r²SCAN with a U missed measured ones by 0.5 eV on average, and was about as often too wide as too narrow.", "r²SCAN+U can choose the wrong magnetic order, or give one to a crystal that really has none."], "caution": "Some of these results are doubtful; see the notes after them.", "structure": {"cell": {"a": 7.518, "b": 8.65, "c": 5.728}, "sites": [["Nd", "4g", 0.1414, 0.3275, 0], ["Mn", "4e", 0, 0, 0.2577], ["Mn", "4h", 0.0888, 0.6492, 0.5], ["O", "4f", 0, 0.5, 0.2781], ["O", "4g", 0.1566, 0.0515, 0], ["O", "4h", 0.1515, 0.0626, 0.5], ["O", "8i", 0.0977, 0.7943, 0.2494]], "relaxed_in": "r²SCAN+U (U = 1.7 eV on Mn)", "starting_structure": "a measured one from the Crystallography Open Database"}, "values": {"gap_slope_with_pressure_meV_per_GPa": 4.5, "gap_slope_with_log_volume_eV": -0.73, "least_direct_gap_slope_with_log_volume_eV": -0.76, "log_moment_slope_with_log_volume": 0.32, "hydrostatic_bulk_modulus_GPa": 164}, "ground_state": {"method": "r²SCAN+U", "program": "our DFT code", "energy_above_hull_meV_per_atom": 0, "band_gap_eV": 1.83, "magnetic_order_without_4f_moments": "antiferromagnetic"}, "notes_on_the_results": {"notes": ["With 2% less and more volume (steps of 0.02 in ln V), and the shape and atoms relaxed, in the same magnetic order, the pressure changes by +3.42 and −3.14 GPa, which is a bulk modulus of 164 GPa. Each 1% of volume changes a by 0.56%, b by 0.21% and c by 0.23%.", "The r²SCAN+U gap changes by +15 meV when squeezed and by −14 meV when stretched, so dE/d ln V is −0.73 eV and dE/dP is 4.5 meV per GPa.", "The least direct gap changes by +15 meV when squeezed and by −15 meV when stretched, so its dE/d ln V is −0.76 eV and its dE/dP is 4.6 meV per GPa.", "The integral of the spin density's size, which is 0.93 μB per atom, changes by −0.63% when squeezed and by +0.65% when stretched, so d ln m/d ln V is 0.32.", "A slope of under 1 eV in the volume is within the method's error, so even its sign is unsure."]}, "run_times": {"this_property": ["Our DFT code, r²SCAN+U relaxation in a fixed cell, 6 runs (64 atoms, 60 k-points, spin-polarised): from 1.9 min (2 steps) to 3.9 min (5 steps) on 16 vCPUs (AMD EPYC), summing to 17 min.", "Our DFT code, r²SCAN+U single point with band energies, 3 runs (64 atoms, 60 k-points, bands at 35 k-points, spin-polarised): 2.4 to 3.0 min each on 16 vCPUs, summing to 7.9 min.", "Together these used 6.5 vCPU-hours."]}}